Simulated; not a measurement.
{"reaction": "BiH2(iBu) → BiH + isobutane", "what": "Reductive elimination of H–iBu from dihydrido(isobutyl)bismuth, in the gas", "ligands": {"iBu": "isobutyl"}, "about": "Each species is calculated as one uncharged molecule in vacuum, in its lowest form found, whatever its form in a real solid, liquid or vapour. Molecules are chosen to fill series, and some have never been made.", "series": ["Reductive elimination of H–iBu from MH2(iBu), in the gas", "Reductive elimination of H–X from BiH2X, in the gas"], "method": {"program": "The DFT code, in Gaussian basis sets, with all electrons and scalar relativity (X2C).", "structures": "Shapes, conformers and spins were searched with the learned potential OrbMol-v2. The lowest few of each spin were then relaxed in PBE0-D3(BJ), which also gave the harmonic vibrations. That used x2c-TZVPPall on C and H, and the energies' basis on other atoms.", "energies": "Single points on those structures, each with a search for lower electronic states, in x2c-TZVPPall (quadruple zeta from K on) with added diffuse functions, and with no counterpoise correction. Open shells are unrestricted, and so is a singlet where that lowers it. Each species has the spin that is lowest in ωB97M-V, which is the main method. ωB97M(2) is a double hybrid.", "CCSD(T)": "On restricted Hartree–Fock orbitals, in x2c-TZVPPall, plus MP2's change on going to x2c-QZVPPall with added diffuse functions. Hf to Hg instead have cc-pwCVTZ-PP and cc-pwCVQZ-PP, with core potentials. The valence is correlated, with any shells just under it, and the rest is frozen. It isn't extrapolated to a complete basis.", "thermal_terms": "An ideal gas at 1 bar, of rigid rotors with PBE0-D3(BJ)'s unscaled harmonic vibrations. The entropy of modes under about 100 cm⁻¹ is damped by Grimme's formula. Only one conformer counts, so entropies and free energies of floppy molecules are rough. All the methods share these terms, and the spin–orbit shift.", "charges_and_bond_orders": "Intrinsic charges and spin populations come from the DFT code's own form of intrinsic atomic orbitals, and bond orders are Wiberg–Mayer indices in similar orbitals.", "spin_orbit_coupling": "Its shift is that of self-consistent two-component PBE0, in a triple-zeta basis with spin–orbit core potentials on heavy atoms. A light degenerate radical has its first-order lowering instead, and a free F, Cl or Br atom has its hydride's shift plus that lowering (an atom's from the DFT code's built-in PBE atom)."}, "check_against_measurements": "This reaction counts as unchecked, as the check had too few cases like it. On 16 measured enthalpies of reductive elimination (of H2, CH4, SiH4 or a halogen, mostly from groups 13 and 14), ωB97M-V is off by a mean of 11 kJ/mol (3.7%), and passes the marks that were set beforehand.", "check_of_the_search": "Of 139 random reactions that were searched again, with 2.5 times the effort and other random starts, 0 of 263 species and 2 of 32 saddles came out over 4 kJ/mol lower. The largest fall in a barrier was 41 kJ/mol (13%). The reaction enthalpies moved by a mean of 0.1 kJ/mol (0.04%). That leaves out 1 whose repeat hadn't ended.", "doubts": ["BiH has a degenerate ground state, whose spin–orbit lowering (about 30 kJ/mol to first order) is treated only roughly, and may be missed in part or wholly. Every method shares that error."], "products_less_reactants": {"enthalpy_at_298_K_kJ_per_mol": {"ωB97M-V": -27.3, "PBE0-D3(BJ)": -19.9, "r²SCAN-D4": -28.1, "ωB97M(2)": -23.4, "CCSD(T)": -22.9}, "agreement": "The 5 values agree on its sign. They span 8 kJ/mol, or 30% of ωB97M-V's.", "its_parts_kJ_per_mol": {"ωB97M-V electronic energy": 9.1, "spin–orbit shift": -43.2, "PBE0-D3(BJ) zero-point energy": 4.5, "heating to 298 K": 2.3}, "PBE0-D3(BJ)_entropy_at_298_K_J_per_mol_K": 124, "ωB97M-V_Gibbs_energy_at_1_bar_kJ_per_mol": {"298 K": -64, "500 K": -90, "700 K": -115}, "D3(BJ)_dispersion's_part_of_PBE0's_value_kJ_per_mol": 13.1}, "barrier": {"path": "One step, in the reactant's spin, in which a hydrogen moves from the centre to the ligand, which leaves. No other mechanism was searched, and one may be faster. No saddle in the product's spin was searched, nor the crossing to it, so the real rate may be higher or lower by powers of ten.", "search": "It's the lowest found in 24 tries with the learned potential OrbMol-v2, refined in PBE0-D3(BJ). Only the potential's own saddle, which lies close by, was followed downhill to both sides.", "check_against_measurements": "This reaction counts as unchecked, as the check had too few cases like it. A check on 9 measured activation energies (of β-hydride elimination from alkyls of B, Al and Ga, and of the decay of SiH4, Si2H6 and GeH4) missed its marks, as only 5 gave a saddle in PBE0. With ωB97M-V added for such saddles, 9 of the same cases give one, and ωB97M-V is off by a mean of 10 kJ/mol (6.3%), and most on Si2H6, whose saddle lies under its products. Its changes between like molecules are 83% off, and too few are clear for a verdict.", "notes": ["The saddle is a singlet, and leads to products of that spin or to their complex. Reaching the triplet product needs a change of spin, and a saddle in that spin may lie lower."], "from_the_separate_reactants_to_the_saddle_without_tunnelling": {"enthalpy_at_298_K_kJ_per_mol": {"ωB97M-V": 146.5, "PBE0-D3(BJ)": 140.2, "r²SCAN-D4": 137.3, "ωB97M(2)": 144.2, "CCSD(T)": 142.1}, "agreement": "The 5 values agree on its sign. They span 9 kJ/mol, or 6% of ωB97M-V's.", "its_parts_kJ_per_mol": {"ωB97M-V electronic energy": 160.9, "spin–orbit shift": -11.0, "PBE0-D3(BJ) zero-point energy": -3.1, "heating to 298 K": -0.3}, "PBE0-D3(BJ)_entropy_at_298_K_J_per_mol_K": 0, "ωB97M-V_Gibbs_energy_at_1_bar_kJ_per_mol": {"298 K": 147, "500 K": 146, "700 K": 146}, "D3(BJ)_dispersion's_part_of_PBE0's_value_kJ_per_mol": 1.6}, "saddle_in_PBE0-D3(BJ)": {"imaginary_wavenumber_cm⁻¹": 1202, "breaking": [{"bond": "Bi–H", "length_Å": 1.814, "order": 0.69}, {"bond": "Bi–C", "length_Å": 2.532, "order": 0.71}], "forming": [{"bond": "C–H", "length_Å": 1.551, "order": 0.29}], "moving_hydrogen's_intrinsic_charge_e": 0.07, "centre's_intrinsic_charge_e": 0.08, "atoms_Å": "Bi 0.000 0.000 0.000; H 1.597 -0.174 -0.787; H 0.527 -1.212 1.242; C 0.694 -4.728 1.311; C 1.073 -3.252 1.293; C 2.458 -3.045 0.705; C 0.018 -2.480 0.508; H 1.419 -5.304 1.891; H -0.292 -4.884 1.751; H 0.679 -5.135 0.296; H 1.079 -2.890 2.329; H 3.209 -3.598 1.272; H 2.490 -3.397 -0.330; H 2.737 -1.990 0.707; H -0.985 -2.595 0.914; H 0.034 -2.778 -0.538"}}, "rates": {"method": "Transition-state theory for this one path, with no tunnelling or recrossing. It's capped where the step or its reverse would outrun the collisions of hard spheres 5 Å across. No saddle in the product's spin was searched, nor the crossing to it, so the real rate may be higher or lower by powers of ten. It's the forward rate alone, in the high-pressure limit, so a small molecule at a reactor's pressure can be far slower, and a surface far faster. The rates aren't checked against measurements, and an error of 10 kJ/mol changes one 8-fold at 300 °C. The methods share their entropies, whose error can be tenfold too, and isn't in the spread.", "200 °C": {"log10_of_the_rate_per_s": {"ωB97M-V": -3.2, "PBE0-D3(BJ)": -2.5, "r²SCAN-D4": -2.2, "ωB97M(2)": -2.9, "CCSD(T)": -2.7}, "spread_across_methods_in_powers_of_ten": 1.0, "in_ωB97M-V": {"set_by": "the saddle", "ΔH_kJ_per_mol": 146, "log10_of_the_prefactor_of_exp(−ΔH/RT)_per_s": 12.9}}, "300 °C": {"log10_of_the_rate_per_s": {"ωB97M-V": -0.3, "PBE0-D3(BJ)": 0.3, "r²SCAN-D4": 0.6, "ωB97M(2)": -0.1, "CCSD(T)": 0.1}, "spread_across_methods_in_powers_of_ten": 0.8, "in_ωB97M-V": {"set_by": "the saddle", "ΔH_kJ_per_mol": 145, "log10_of_the_prefactor_of_exp(−ΔH/RT)_per_s": 13.0}}, "400 °C": {"log10_of_the_rate_per_s": {"ωB97M-V": 1.8, "PBE0-D3(BJ)": 2.3, "r²SCAN-D4": 2.5, "ωB97M(2)": 2.0, "CCSD(T)": 2.1}, "spread_across_methods_in_powers_of_ten": 0.7, "in_ωB97M-V": {"set_by": "the saddle", "ΔH_kJ_per_mol": 144, "log10_of_the_prefactor_of_exp(−ΔH/RT)_per_s": 13.0}}}, "species": [{"species": "BiH2(iBu)", "name": "dihydrido(isobutyl)bismuth", "formula": "C4H11Bi", "spin": "singlet", "starts_relaxed": {"by the learned potential": 32, "by DFT, until clearly higher": 3}, "in_PBE0-D3(BJ)": {"bonds_to_the_centre": [{"ligand": "H", "count": 2, "distances_Å": {"Bi–H": 1.789}, "bond_order": 0.98, "relaxed_force_constant_N_per_m": 195, "ligand's_intrinsic_charge_e": -0.11}, {"ligand": "iBu", "count": 1, "distances_Å": {"Bi–C": 2.279}, "bond_order": 0.94, "relaxed_force_constant_N_per_m": 163, "ligand's_intrinsic_charge_e": -0.17}], "angles_degrees": {"C–Bi–H": [91, 93], "H–Bi–H": [90]}, "centre's_charge_e": {"intrinsic": 0.38, "Bader": 0.84}, "dipole_moment_D": 1.23, "highest_filled_level_eV": -6.87, "orbital_gap_eV": 6.41, "zero_point_energy_kJ_per_mol": 351.7, "entropy_at_298_K_J_per_mol_K": 383, "strongest_harmonic_infrared_bands_[cm⁻¹,km/mol]": [[1337, 36], [1814, 506], [3033, 34], [3104, 76], [3121, 51]], "atoms_Å": "Bi 0.000 0.000 0.000; H -1.283 1.226 -0.229; H -1.171 -1.306 -0.356; C 0.298 -2.453 2.573; C 0.477 -1.010 3.021; C 1.941 -0.600 2.975; C -0.412 -0.054 2.241; H 0.864 -3.136 3.209; H -0.752 -2.752 2.602; H 0.652 -2.592 1.547; H 0.155 -0.952 4.071; H 2.551 -1.249 3.605; H 2.337 -0.667 1.957; H 2.077 0.428 3.317; H -0.272 0.976 2.574; H -1.466 -0.306 2.349"}}, {"species": "BiH", "name": "bismuth monohydride", "formula": "HBi", "spin": "triplet", "⟨S²⟩_in_ωB97M-V": 2.005, "spins_tried": ["singlet", "triplet"], "starts_relaxed": {"by the learned potential": 18, "by DFT, until clearly higher": 2}, "in_PBE0-D3(BJ)": {"bonds_to_the_centre": [{"ligand": "H", "count": 1, "distances_Å": {"Bi–H": 1.792}, "bond_order": 0.99, "relaxed_force_constant_N_per_m": 194, "ligand's_intrinsic_charge_e": -0.09}], "centre's_charge_e": {"intrinsic": 0.09, "Bader": 0.29}, "centre's_intrinsic_spin_population": 2.06, "dipole_moment_D": 0.66, "highest_filled_level_eV": -6.15, "orbital_gap_eV": 3.42, "zero_point_energy_kJ_per_mol": 10.8, "entropy_at_298_K_J_per_mol_K": 214, "strongest_harmonic_infrared_bands_[cm⁻¹,km/mol]": [[1811, 232]], "atoms_Å": "Bi 0.000 0.000 0.000; H -0.210 0.771 1.604"}}, {"species": "isobutane", "name": "isobutane", "formula": "C4H10", "smiles": "CC(C)C", "spin": "singlet"}], "run_times": ["search over shapes, conformers and spins, with the learned potential OrbMol-v2, 3 runs (2 to 16 atoms): 14 to 70 s each on 4 vCPUs (AMD EPYC).", "PBE0-D3(BJ) relaxations and vibrations, in the DFT code (16 atoms): 204 s on 8 vCPUs (AMD EPYC).", "single points in four functionals, with PBE0's charges and bond orders, in the DFT code, 2 runs (16 atoms): 106 to 139 s each on 8 vCPUs (AMD EPYC).", "PBE0-D3(BJ) relaxations and vibrations, in the DFT code, 2 runs (2 to 14 atoms): 44 to 52 s each on 4 vCPUs (AMD EPYC).", "single points in four functionals, with PBE0's charges and bond orders, in the DFT code, 2 runs (2 to 14 atoms): 19 to 52 s each on 4 vCPUs (AMD EPYC).", "PBE0 single points without and with spin–orbit coupling, in the DFT code, 4 runs (2 to 16 atoms): 5 to 24 s each on 4 vCPUs (AMD EPYC).", "CCSD(T) in a triple-zeta basis, and MP2 in a quadruple-zeta one, in the DFT code, 3 runs (14 to 16 atoms): 26 to 141 s each on 16 vCPUs (AMD EPYC).", "CCSD(T) in a triple-zeta basis, and MP2 in a quadruple-zeta one, in the DFT code (2 atoms): 8 s on 4 vCPUs (AMD EPYC).", "search for the saddle point, with the learned potential OrbMol-v2 (16 atoms): 333 s on 4 vCPUs (AMD EPYC).", "PBE0-D3(BJ) saddle search and vibrations, in the DFT code (16 atoms): 146 s on 8 vCPUs (AMD EPYC)."]}